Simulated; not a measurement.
{"formula": "Al8O5(BO4)(BO3)3", "space_group": "C2/m", "property": "effective masses", "method": {"name": "r²SCAN without spin–orbit coupling or phonons, as the bare bands' conductivity masses, averaged over each edge's carriers at 300 K", "program": "The DFT code and BoltzTraP2 26.3.1", "known_error": "We have no test on bands as narrow as its holes', whose masses depend strongly on the functional, and whose real carriers often hop as small polarons, while in our tests the electrons' masses of 12 semiconductors were 8% off HSE06's."}, "notes": ["A carrier's mass is the harmonic mean over directions.", "The distance to the next band is the least at one k-point, among the states within 0.1 eV of the edge.", "A density-of-states mass gives the effective density of states at 300 K, and can lie under the conductivity mass where a band isn't parabolic.", "Values are capped at 50 mₑ. A heavier mass is only rough, and the interpolation's noise can make it far too light.", "Coordinates of k are in the reciprocal axes of the conventional cell.", "The remaining notes are on the crystal's structure and ground state.", "The gap in r²SCAN is typically 20 to 30% too narrow, by our tests."], "values": {"electron_mass_mₑ": 0.63, "electron_masses_by_direction_mₑ": {"along a": 0.55, "along b": 0.58, "along c": 0.83}, "electron_density_of_states_mass_mₑ": 0.61, "effective_density_of_conduction_states_at_300_K_per_cm3": 1.2e+19, "conduction_bottom_at": "Γ", "distance_to_the_next_conduction_band_eV": 0.61, "hole_mass_mₑ": 12, "hole_masses_by_direction_mₑ": {"along b": 4.2, "along a": "over 50", "along c": "over 50"}, "hole_density_of_states_mass_mₑ": 9.2, "effective_density_of_valence_states_at_300_K_per_cm3": 7e+20, "valence_top_at": "zone-boundary point k = (1, 0, −0.5)", "distance_to_the_next_valence_band_eV": 0.28}, "structure": {"cell": {"a": 14.753, "b": 5.536, "c": 15.057, "beta": 91.1}, "sites": [["Al", "4e", 0.25, 0.25, 0], ["Al", "4f", 0.25, 0.25, 0.5], ["Al", "4i", 0.0694, 0, 0.0687], ["Al", "4i", 0.1704, 0, 0.3442], ["Al", "4i", 0.3062, 0, 0.1583], ["Al", "4i", 0.362, 0, 0.3371], ["Al", "8j", 0.0014, 0.2439, 0.7554], ["B", "4i", 0.1115, 0, 0.6127], ["B", "4i", 0.1234, 0, 0.8827], ["B", "4i", 0.3726, 0, 0.6304], ["B", "4i", 0.3986, 0, 0.8963], ["O", "4i", 0.0565, 0, 0.9512], ["O", "4i", 0.0703, 0, 0.2835], ["O", "4i", 0.0734, 0, 0.7992], ["O", "4i", 0.1798, 0, 0.5516], ["O", "4i", 0.1962, 0, 0.0622], ["O", "4i", 0.2591, 0, 0.2674], ["O", "4i", 0.2902, 0, 0.4329], ["O", "4i", 0.3328, 0, 0.9584], ["O", "4i", 0.4193, 0, 0.2239], ["O", "4i", 0.4334, 0, 0.6994], ["O", "8j", 0.0656, 0.2843, 0.1355], ["O", "8j", 0.0789, 0.2174, 0.6435], ["O", "8j", 0.1604, 0.286, 0.4045], ["O", "8j", 0.1813, 0.2162, 0.8937]], "relaxed_in": "r²SCAN", "starting_structure": "a calculated one from the Open Quantum Materials Database"}, "ground_state": {"method": "r²SCAN", "program": "dft", "energy_above_hull_meV_per_atom": 0, "magnetic_order": "none"}, "notes_on_the_results": {"notes": ["The valence band comes within 0.02 eV of its top at Γ too.", "Holes, whose edge lies at the zone-boundary point k = (1, 0, −0.5): 4.19 mₑ along b, 430 along a and over 100000 along c, with a harmonic mean of 12.5. Their band comes within 0.02 eV of that edge at Γ, where the gap counts as direct. Their density-of-states mass, with all bands and valleys, is 9.22 mₑ. At the edge's own wavevector, the next band lies 0.42 eV lower. Among the states within 0.1 eV of the edge, that vertical distance falls to about 0.28 eV."]}, "run_times": {"this_property": ["r²SCAN single point with band energies, 5 runs (60 atoms, 16 k-points): from 12 s (bands at 28 k-points) to 2.0 min (bands at 320 k-points) on 16 vCPUs (AMD EPYC), summing to 5.0 min.", "BoltzTraP2, band interpolation and Boltzmann transport (60 atoms, 4 bands, 256 irreducible k-points): 4 s on 4 vCPUs (AMD EPYC).", "Together these used 80 vCPU-minutes."]}}